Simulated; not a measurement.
{"formula": "Sc2TeO6", "space_group": "P4_2/mnm", "property": "point defect", "of": {"defect": "interstitial Sc"}, "method": {"name": "r²SCAN supercell at one k-point, searched from several starting structures in PBEsol, relaxed in VASP, given its energies by single points in our DFT code, corrected for its size, and set against HSE06's band edges", "program": "VASP 6.6.1 for the supercells' structures, with our DFT code for their energies, our DFT code for the band edges and the permittivity, and pydefect 0.10.1 for the correction", "known_error": "This sort of defect wasn't checked systematically, but donors' levels deeper than 0.1 eV were 0.4 eV from measured ones on average, and anion vacancies' 0.6 eV; formation energies were 0.5 eV off for Schottky and Frenkel pairs, nearly all in halides, and a like calculation of neutral oxygen vacancies was 0.8 eV off. All those tests but the oxygen vacancies' had VASP's energies for the supercells, and not our DFT code's. The cells weren't relaxed again in our DFT code, which would usually change the energies only slightly. A capture's relaxation and emission peak are more sensitive to that."}, "notes": ["Charges from +3 to −1 were calculated, in a supercell of 72 atoms whose images lie 9.5 Å apart. There, at one mean-value k-point, away from Γ, VASP relaxed 14 defect structures with PBEsol, and then, with r²SCAN, the best at each charge that the defect held. A relaxation stops, often at its first step in the second functional, once it is predicted to gain under 4 meV more in the first or 8 meV in the second, and that gain is counted. One that runs out of steps may have up to 50 meV left. The size correction (after Kumagai and Oba) uses a static permittivity of 14.7 to 15.6 by axis.", "The remaining notes are on the crystal's structure and ground state.", "The gap in r²SCAN is typically 20 to 30% too narrow, by our tests."], "caution": "Some of these results are doubtful; see the notes after them.", "structure": {"cell": {"a": 4.739, "c": 9.46}, "sites": [["Sc", "4e", 0, 0, 0.3351], ["Te", "2a", 0, 0, 0], ["O", "4f", 0.2889, 0.2889, 0], ["O", "8j", 0.3117, 0.3117, 0.3463]], "relaxed_in": "r²SCAN", "starting_structure": "a calculated one from the Alexandria database"}, "values": {"host_band_gap_eV": 4.35, "stable_charges": [3, 1, -1], "transition_levels": [{"charges": "+3/+1", "above_valence_band_eV": 2.4, "below_conduction_band_eV": 1.95}, {"charges": "+1/-1", "above_valence_band_eV": 2.74, "below_conduction_band_eV": 1.61}], "formation_energy_with_fermi_level_at_valence_band_top_eV": {"+3": -2.41, "+2": 0.38, "+1": 2.38, "0": 5.5, "-1": 7.86}, "formation_energy_with_fermi_level_in_mid_gap_eV": 4.11, "growth_for_these_energies": {"favours_the_defect": "most", "chemical_potentials_from_elements_at_0_K_eV": {"Sc": -7.73}, "in_equilibrium_with": ["solid Sc₆TeO₁₂ (structure by analogy)", "solid Sc₂Te₅O₁₃ from the Materials Project"]}, "opposite_growth": {"chemical_potentials_from_elements_at_0_K_eV": {"Sc": -8.29}, "in_equilibrium_with": ["O₂ gas at 1000 K and 1 bar", "solid Sc₂Te₅O₁₃ from the Materials Project"], "adds_to_formation_energy_eV": 0.56}, "capture_of_a_carrier": {"charge_before": 2, "captures": "electron", "zero_phonon_line_eV": 2.34, "relaxation_energy_eV": 1.17, "mean_phonon_energy_meV": null, "huang_rhys_factor": null, "classical_barrier_to_nonradiative_capture_eV": null, "emission_peak_if_radiative_eV": 1.17, "emission_width_at_300_K_eV": 0.7}}, "ground_state": {"method": "r²SCAN", "program": "our DFT code", "energy_above_hull_meV_per_atom": 11, "magnetic_order": "none"}, "notes_on_the_results": {"notes": ["Aligned by the mean electrostatic potential, HSE06's valence-band top lies 0.79 eV below r²SCAN's, and its conduction-band bottom 0.48 eV above r²SCAN's, whose gap is 3.08 eV with the supercell's settings. These values leave out spin–orbit coupling, which hardly changes the ground state's gap. Unless it is said below, a deep level stays put while those edges move, so its depth changes by that edge's shift.", "The formation energies and levels are from single points in our DFT code with r²SCAN, at the same k-point, on the structures that VASP relaxed: the perfect cell's and the defect's at charges of +3, +2, +1, 0 and −1. The elements' energies are our DFT code's too, as the chemical potentials are. The structures, the spins, the orbitals that decide which states count and the relaxation that follows a capture are VASP's. So are r²SCAN's own gap and band edges above, and the energy by which the perfect crystal traps a carrier, which therefore compares only roughly with the energies here.", "The level (+3/+1) takes more than one electron at once (negative U), and there the charge +2 lies 0.39 eV higher. The level (+1/−1) takes more than one electron at once (negative U), and there the charge 0 lies 0.38 eV higher.", "At a charge of +3, it has 6 O at 2.00 to 2.23 Å. At a charge of +1, it has 6 O at 1.95 to 2.30 Å. At a charge of −1, it has 6 O at 2.02 to 2.26 Å.", "From its element at 0 K, whatever else that would form, it costs 7.73 eV less.", "At a charge of +2 the defect can capture an electron from the conduction-band bottom, which frees 2.34 eV. The atoms then rearrange, by 16.5 amu^½ Å in mass-weighted distance, and give 1.17 eV to phonons, so the emission peaks at 1.17 eV. Of that relaxation, 0.27 eV is the correction for the cell's size, mostly for the ions' polarisation beyond it. The motion and its forces are only those within the cell. An atom moves by 1.5 Å or more, so that distance is too long if a like site lies nearer. By the forces that set off that motion, the phonons' mean energy is 63 meV, and so the Huang–Rhys factor is 19. That makes the band 0.64 eV wide at half its height in the cold, and 0.70 eV at 300 K. The two states' parabolas cross 0.29 eV up, which is the classical barrier to capture without light. Any error in HSE06's gap passes into these energies. This capture is at the level (+2/+1), 2.00 eV above the valence-band top and 2.34 eV below the conduction-band bottom. That isn't among the levels above, since the state at a charge of +2 misses being stable by 0.39 eV where it comes nearest. In that state, with one unpaired electron and 62% of the atoms' spin on one Te and three O, it has 6 O at 1.98 to 2.19 Å. One pair of parabolas doesn't describe so long a move, so the phonons' energy, the Huang–Rhys factor and the barrier can't be trusted. The electron is taken from its band's edge, though by this method it first traps itself in this crystal, by 0.73 eV, which would lower the zero-phonon line by as much. In our tests in GaN, this method's emission peaks were 0.15 to 0.9 eV too low.", "Where Sc has a partly filled d or f shell, its levels are less sure, since r²SCAN misplaces such a shell. At a charge of −1, besides the usual starting structures, one of the structures began with this Sc in the void that it takes at a charge of +1, and one in another void that was used for the positive charges. No such starting structure gave a lower state that holds its charge.", "O₂ is taken as no richer than at 1000 K and 1 bar, and all else is at 0 K. With the Fermi level less than 0.80 eV above the valence-band top its energy is below zero, so it would form until it had pushed the Fermi level back.", "The size correction reaches 1.7 eV, so the energy at a charge of +3 is less sure. Each charge's spin was chosen at a k-point that splits degenerate levels, and in PBEsol unless another came close there, so a higher one may be the true one. Only its likeliest places were calculated, so a lower one may have been missed. Only the nearest neighbours are listed, so longer bonds may be left out. HSE06 often makes so wide a gap too narrow, by a few tenths of an eV or, in the widest, by over 2 eV, so levels may lie further from one edge or both than is given, and one just inside the true gap may be missed. The edges' error also passes into the formation energies of charged states, and of those with a shallow or localised carrier.", "The remaining notes are on the crystal's structure and ground state.", "The crystal lies 11 meV per atom above another structure of this formula, one from the Materials Project in space group P321."]}, "run_times": {"this_property": ["Our DFT code, r²SCAN single point (18 atoms, 75 k-points): 12 s on 4 vCPUs (Intel Xeon).", "Our DFT code, HSE06 single point with band energies (18 atoms, 32 k-points, bands at 1 k-point): 21 s on 16 vCPUs (AMD EPYC).", "Our DFT code, r²SCAN single point with band energies (18 atoms, 108 k-points, bands at 4 k-points): 21 s on 4 vCPUs (Intel Xeon).", "Our DFT code, r²SCAN DFPT Γ-point phonons, permittivity and Born charges with their ground state (18 atoms, 75 k-points, further k-points of its own for the field's response): 21 s on 16 vCPUs (AMD EPYC).", "pydefect, finite-size charge corrections, 18 runs: 1 to 3 s each on 4 vCPUs (AMD EPYC), summing to 40 s.", "Our DFT code, r²SCAN single point, 6 runs (1 k-point): from 17 s (73 atoms, charged cell) to 91 s (73 atoms, spin-polarised, charged cell) on 4 vCPUs (Intel Xeon), summing to 5.1 min.", "Its runs, timed or not, include those on the perfect crystal, and any on an element, but not those behind its hull of competing phases."]}}